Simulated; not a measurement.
{"formula": "Hf3Si", "space_group": "Pm-3m", "property": "optical response and colour of a metal", "method": {"name": "r²SCAN", "program": "dft", "known_error": "In our tests on 21 metals, its reflectance near 633 nm missed the measured one by 4 percentage points in the median, but by 19 to 28 in copper, TiN and AuAl₂, and in an earlier test by 38 in VN."}, "notes": ["The spectrum is that of independent particles, without local fields or spin–orbit coupling. The free electrons' damping isn't calculated, but taken as 0.1 eV. The transitions between bands are smeared by 0.1 eV, and their lifetimes, which would smooth peaks and dips, are left out.", "A reflectance is a flat surface's at normal incidence, and the colour is that of its mirror reflection in daylight. They and ε are means over polarisations. The film is free-standing and has that mean ε, and the sunlight is AM1.5G. The sphere is far smaller than the wavelength, and a value for a range is a mean over photon energy. The dip is the lowest clear local minimum from 390 to 750 nm, and its place is only rough.", "The lowest plasmon is taken as the first energy at which ε₁ rises through zero with an ε₂ under 2, or under 5 if that zero is sharp. The strongest peak of energy loss can lie far higher. Over 8 eV ε₁ often grazes zero, so the plasmon can be many eV wide, and another zero could have counted. Its energy hasn't been tested against measurement."], "caution": "The crystal's structure or ground state is in some doubt; see the notes after the results.", "structure": {"cell": {"a": 4.253}, "sites": [["Hf", "3c", 0, 0.5, 0.5], ["Si", "1a", 0, 0, 0]], "relaxed_in": "r²SCAN", "starting_structure": "a guess, made by putting other elements into a known structure and scaling its cell"}, "values": {"unscreened_plasma_energy_of_free_electrons_eV": 4.37, "lowest_plasmon_eV": 17.33, "interband_onset_eV": null, "reflectance_percent": {"450 nm": 51, "550 nm": 63, "633 nm": 60, "650 nm": 60}, "permittivity_at_633_nm": {"ε1": -2.8, "ε2": 27}, "dip_in_reflectance": {"wavelength_nm": 650, "reflectance_percent": 60}, "interband_ε2": {"0.5 eV": 64, "0.75 eV": 53, "1 eV": 43, "1.25 eV": 35, "1.5 eV": 33, "2 eV": 27, "3 eV": 15, "5 eV": 11}, "plasmonic_quality_−ε1/ε2_at_633_nm": 0.1, "colour_CIELAB": {"L*": 82, "a*": 0, "b*": 9, "C*": 9}, "sunlight_absorbed_by_an_opaque_piece_percent": 38, "daylight_through_a_10_nm_film_percent": 21, "absorption_of_a_small_sphere_in_water_um2_per_um3": {"400 to 700 nm": 15, "700 to 1350 nm": 4.2}, "mean_interband_ε2_from_800_to_2500_nm": 44}, "ground_state": {"method": "r²SCAN", "program": "dft", "energy_above_hull_meV_per_atom": 307, "magnetic_order": "none"}, "notes_on_the_results": {"notes": ["The mean ε₁ first rises through zero at 4.01 eV, but with an ε₂ of 9.9 that is too damped to count as a plasmon. The lowest zero that is sharp, or has little loss, is the plasmon at 17.33 eV.", "Up to 8 eV, the mean ε₂ of the transitions between bands has local peaks of 13 at 4.7 eV and 11 at 6.5 eV. It is already over 1 at 0.3 eV, the lowest energy that is looked at, so no onset is given. A clear window, in which it stays under 1 just above the plasmon, is looked for only where the plasmon lies under 5 eV.", "The absorption of a small sphere of it in water has no strong, clear peak between 0.5 and 5 eV, but rises to 49 μm² per μm³ by 5 eV. The sphere's plasmon needs ε₁ near −3.5 and a small ε₂.", "The remaining notes are on the crystal's structure and ground state.", "Another structure of this formula, one built by analogy with a form of Hf₃Ge, in space group P4_2/n, lies 268 meV per atom below the crystal."]}, "run_times": {"this_property": ["r²SCAN single point with independent-particle optics (4 atoms, 686 k-points, 38 empty bands): 1.7 min on 4 vCPUs (AMD EPYC)."]}}